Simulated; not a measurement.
{"formula": "NiBi3", "space_group": "Pnma", "property": "dilute substitutional solute", "of": {"solute": "Te"}, "method": {"name": "r²SCAN+rVV10 supercell, relaxed in a fixed cell and corrected for its strain", "program": "dft", "known_error": "In pure non-magnetic metals, plain r²SCAN missed 22 measured heats of solution by 0.13 eV on average and up to 0.5, 32 changes of volume by 0.6 Å³ and up to 3.8, with transition metals' the worst, and 18 bindings with a vacancy by 0.07 eV and up to 0.2, and all three heats at saturation were 0.3 to 0.7 eV too high; no compound was checked."}, "notes": ["One atom of Te took the place of one of Bi or Ni in a supercell of 48 atoms that repeats every 9.8 Å, and the atoms were relaxed in the fixed cell. Each of four unlike sites was calculated.", "An element's sites are numbered in the order in which the structure lists them.", "The values leave out spin–orbit coupling."], "structure": {"cell": {"a": 8.84, "b": 4.139, "c": 11.42}, "sites": [["Ni", "4c", 0.0901, 0.25, 0.0176], ["Bi", "4c", 0.3061, 0.25, 0.3873], ["Bi", "4c", 0.3828, 0.25, 0.083], ["Bi", "4c", 0.4044, 0.25, 0.6736]], "relaxed_in": "r²SCAN+rVV10", "starting_structure": "a calculated one from the Materials Project"}, "values": {"replaces": "Bi", "site": ["Bi", "4c", 0.3828, 0.25, 0.083], "heat_of_solution_from_its_element_eV": -0.17, "chemical_potential_of_the_replaced_atom_for_that_heat_from_its_element_eV": 0.0, "heat_of_solution_at_saturation_eV": 0.35, "change_of_volume_Å3_per_solute_atom": 0.8}, "ground_state": {"method": "r²SCAN+rVV10", "program": "dft", "energy_above_hull_meV_per_atom": 13, "magnetic_order": "none"}, "notes_on_the_results": {"notes": ["Its heat of solution on Bi2 is −0.17 eV, counted from trigonal Te (space group P3_121), so dissolving it gives off heat. That is for the growth of the host that favours the solute most, with a chemical potential, counted from the element at 0 K, of 0.00 eV for Bi, in equilibrium with elemental Bi. The heat would be −0.08 eV on Bi3, 0.04 eV on Bi1 and 0.77 eV on Ni, in the growth that favours each. At saturation the heat on Bi2 is 0.35 eV, with chemical potentials, counted from the elements at 0 K, of −0.52 eV for Te and 0.00 eV for Bi, in equilibrium with solid NiBi₂ (structure by analogy) and solid BiNiTe from OQMD. That heat depends on how stable solid NiBi₂ and solid BiNiTe really are, for which only a predicted structure was used. The higher the heat at saturation, the less dissolves.", "With the Te on Bi2, relaxing moves the nearest atom, Ni, by 0.05 Å inwards. The Te ends 0.13 Å off the site, and as nearest neighbours has 1 Ni at 2.54 Å. By the cell's stress and the host's bulk modulus, each atom of Te would swell the crystal by 0.8 Å³, or 3% of a mean atom's volume. This state has no moments, and no run started with one on the solute.", "On Bi3 the Te would change the volume by −0.2 Å³, and has 3 Ni at 2.60 Å. On Bi1 it would change the volume by −1.5 Å³, and has 3 Ni at 2.59 Å. On Ni it would change the volume by +22.3 Å³, ends 3.03 Å off the site, and has 7 Bi at 2.99 to 3.46 Å.", "No site between the atoms was calculated. Each cell was relaxed again after the Te had been pushed 0.3 Å off its place, so that no symmetry could hold it. That gained no more than 0.02 eV. A lower form may still have been missed. Zero-point motion and the entropy of vibrations are left out."]}, "run_times": {"this_property": ["Choice of a supercell: 3 s on 16 vCPUs (AMD EPYC).", "r²SCAN+rVV10 single point (16 atoms, 360 k-points): 61 s on 16 vCPUs (AMD EPYC).", "r²SCAN+rVV10 single point, 14 runs: from 75 s (16 atoms, 360 k-points) to 5.9 min (48 atoms, 120 k-points) on 16 vCPUs, summing to 42 min.", "r²SCAN+rVV10 relaxation in a fixed cell, 12 runs (48 atoms, 18 k-points): from 64 s (5 steps) to 3.8 min (20 steps) on 16 vCPUs, summing to 22 min.", "Together these used 17 vCPU-hours.", "Its runs, timed or not, include those on the perfect crystal, but not any shared ones behind its elements' energies and its competing phases."]}}